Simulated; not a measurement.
{"formula": "PbSeO4", "space_group": "P2_1/c", "property": "lattice thermal conductivity", "of": {"temperature_K": 300}, "method": {"name": "the phonons' Boltzmann equation with three-phonon, four-phonon and isotope scattering, and wave-like tunnelling between branches, on forces from r²SCAN", "program": "The DFT code, phono3py 4.13 and FourPhonon 1.3, with our own scripts for the force constants", "known_error": "In our test of r²SCAN near 300 K on 7 crystals with such strongly damped phonons, it was typically a factor of 1.4 from the measured value, and mostly too low."}, "notes": ["The conductivity is a mean over directions, for the perfect lattice as it is at 0 K, whether or not that survives to this temperature.", "The force constants were fitted to the forces in 70 randomly displaced supercells, with Born charges found by perturbation theory with r²SCAN.", "The strongest bonds set the cubic forces' share, which says little of a loosely held atom.", "The carriers' medians are weighted by the heat that each mode carries, and that of the free path needn't be the product of the other two. These medians follow whichever modes still carry the heat, so more scattering can raise them.", "Branches are counted from the lowest at each wavevector.", "The phonons' mesh has 245 wavevectors, and a listed mode's share of the heat is that of all its equivalent wavevectors together. The modes nearest Γ also stand for the longer waves that the mesh misses, so their shares, and those of the lowest frequencies, depend on the mesh. The four-phonon rates are sampled at random, so the lifetime and share of a mode that is scattered mostly that way can be far off.", "Tunnelling between branches is in the conductivity, and is left out of the shares of the heat and of the medians.", "Wavevectors q are in the reciprocal axes of the conventional cell.", "The vibrations are calculated without spin–orbit coupling, which can shift them with such heavy atoms.", "The remaining notes are on the crystal's structure and ground state.", "The gap in r²SCAN is typically 20 to 30% too narrow, by our tests.", "With spin–orbit coupling a gap in r²SCAN is usually too narrow, so it needn't be nearer the real one than the gap without."], "caution": "Some of these results are doubtful; see the notes after them.", "values": {"conductivity_W_per_m_K": 0.83, "conductivity_by_axis_W_per_m_K": {"a": 1.0, "b": 0.77, "c": 0.87}, "principal_conductivities_W_per_m_K": [0.66, 0.77, 1.0], "isotopically_pure_conductivity_W_per_m_K": 0.83, "conductivity_in_100_nm_grains_W_per_m_K": 0.76, "conductivity_by_axis_within_one_100_nm_grain_W_per_m_K": {"a": 0.96, "b": 0.71, "c": 0.8}, "frequency_below_which_heat_is_carried_in_100_nm_grains_cm-1": {"50%": 38, "90%": 402}, "percent_of_heat_by_the_lowest_three_branches_in_100_nm_grains": 56, "lattice_thermal_diffusivity_mm2_per_s": 0.39, "isochoric_heat_capacity_MJ_per_m3_K": 2.11, "heat_carriers": {"median_free_path_nm": 6.4, "median_speed_km_per_s": 1.5, "median_lifetime_ps": 3.6, "percent_of_heat_capacity_that_carries_half_the_heat": 0.85}, "frequency_below_which_heat_is_carried_cm-1": {"50%": 34, "90%": 395}, "percent_of_heat_by_frequency_cm-1": {"0 to 50": 63, "50 to 100": 11, "100 to 150": 5, "150 to 200": 2, "200 to 250": 0, "250 to 300": 0, "300 to 350": 3, "350 to 400": 7, "400 to 450": 7, "over 450": 2}, "percent_of_heat_by_branch": {"1": 25, "2": 19, "3": 17, "4": 2, "5": 1, "6": 1, "7 to 72": 37}, "modes_that_carry_the_most_heat": [{"branch": 3, "at": "q = (1/7, 0, 0)", "equivalent_wavevectors": 2, "frequency_cm-1": 30, "speed_km_per_s": 3.5, "lifetime_ps": 8.2, "percent_of_heat": 3.5}, {"branch": 1, "at": "q = (0, 1/7, 0)", "equivalent_wavevectors": 2, "frequency_cm-1": 10, "speed_km_per_s": 1.6, "lifetime_ps": 44, "percent_of_heat": 2.9}, {"branch": 3, "at": "q = (1/7, 0, −1/5)", "equivalent_wavevectors": 2, "frequency_cm-1": 31, "speed_km_per_s": 3.6, "lifetime_ps": 6.2, "percent_of_heat": 2.7}, {"branch": 3, "at": "q = (1/7, 1/7, 0)", "equivalent_wavevectors": 4, "frequency_cm-1": 34, "speed_km_per_s": 3.0, "lifetime_ps": 5.2, "percent_of_heat": 2.6}, {"branch": 1, "at": "q = (0, 1/7, 1/5)", "equivalent_wavevectors": 4, "frequency_cm-1": 17, "speed_km_per_s": 1.5, "lifetime_ps": 18, "percent_of_heat": 2.4}, {"branch": 3, "at": "q = (0, 1/7, 0)", "equivalent_wavevectors": 2, "frequency_cm-1": 25, "speed_km_per_s": 3.7, "lifetime_ps": 6.5, "percent_of_heat": 2.2}, {"branch": 3, "at": "q = (1/7, 1/7, −1/5)", "equivalent_wavevectors": 4, "frequency_cm-1": 39, "speed_km_per_s": 3.3, "lifetime_ps": 3.6, "percent_of_heat": 2.1}, {"branch": 2, "at": "q = (0, 1/7, 0)", "equivalent_wavevectors": 2, "frequency_cm-1": 14, "speed_km_per_s": 2.1, "lifetime_ps": 18, "percent_of_heat": 2.1}], "heat_capacity_weighted_anharmonic_linewidth_percent_of_frequency": 7.3, "cubic_forces_at_classical_thermal_displacements_percent_of_harmonic": 15, "four_phonon_percent_of_heat_carrying_phonons_scattering": 19, "tunnelling_percent_of_conductivity": 36}, "structure": {"cell": {"a": 6.972, "b": 7.429, "c": 8.79, "beta": 127.31}, "sites": [["Pb", "4e", 0.1887, 0.1474, 0.285], ["Se", "4e", 0.3147, 0.6639, 0.1957], ["O", "4e", 0.136, 0.6582, 0.6193], ["O", "4e", 0.1883, 0.5039, 0.2359], ["O", "4e", 0.3462, 0.609, 0.0285], ["O", "4e", 0.4063, 0.207, 0.1178]], "relaxed_in": "r²SCAN", "starting_structure": "a measured one from the Crystallography Open Database"}, "ground_state": {"method": "r²SCAN", "program": "dft", "energy_above_hull_meV_per_atom": 0, "magnetic_order": "none"}, "notes_on_the_results": {"notes": ["The direction of the lowest principal value lies 10° from the normal to a and b.", "The conductivity would be 17% higher without four-phonon scattering, and unchanged in the relaxation-time approximation.", "Our own correction for the longest sound waves, which phono3py's mesh samples poorly, gives 10% of the conductivity.", "The grains' walls are taken to scatter every phonon. The conductivity in grains includes 0.30 W/(m K) of tunnelling, which was calculated again with the walls' scattering added to the modes' widths. The values by axis within one grain include tunnelling.", "Tunnelling isn't calculated again for the mean values without four-phonon scattering and with one isotope of each element, but is held at 0.30 W/(m K).", "By the fitted force constants, the lowest optical mode at Γ is 47 cm⁻¹, with 94% of its kinetic energy on Pb; and the lowest mode of the waves that double the cell, at q = (0, 0, 1/2), is 32 cm⁻¹, moving the atoms mostly along a, with 65% of its kinetic energy on Pb, 18% on O and 16% on Se. Under 40 cm⁻¹ the fit can be off by tens of cm⁻¹, and can hide a weak instability. A mode can be low because its atoms are heavy, so these shares needn't show which atom is held most loosely.", "At 300 K its phonons are strongly damped. Heat then also shifts their frequencies, which is left out, and can change the value by a third or more.", "A separate calculation of its harmonic spectrum, by frozen waves, found no imaginary mode at its own wavevectors."]}, "run_times": {"this_property": ["Drawing of randomly displaced supercells: 3 s on 4 vCPUs (AMD EPYC).", "r²SCAN single point, 74 runs: from 8 s (72 atoms, 4 k-points) to 37 s (120 atoms, 2×2×2 k-mesh) on 16 vCPUs, summing to 21 min.", "r²SCAN DFPT permittivity and Born charges with their ground state (24 atoms, 30 k-points, further k-points of its own for the field's response): 22 s on 16 vCPUs (AMD EPYC).", "phono3py and FourPhonon, phonon Boltzmann transport with three-phonon scattering and randomly sampled four-phonon processes, after a fit of force constants to given forces (24 atoms, 245 three-phonon q-points): 9.9 min on 16 vCPUs (AMD EPYC).", "Together these used 8.2 vCPU-hours."]}}